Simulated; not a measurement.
{"formula": "Ba3LuRu2O9", "space_group": "P6_3/mmc", "property": "Raman spectrum", "method": {"name": "harmonic modes at Γ, from force constants by displacements in r²SCAN", "program": "The DFT code, with our own scripts for the modes and their symmetries", "known_error": "In our tests on 11 magnets with a gap, ten of them with a U, half of 62 measured Raman lines were met within 1.2%, and nine in ten within 3.8%."}, "notes": ["Only a few kinds of bond are examined in naming a mode's motion, so it may also stretch others.", "Scattering by magnons is left out.", "The remaining notes are on the crystal's structure and ground state.", "r²SCAN can choose the wrong magnetic order, or give one to a crystal that really has none."], "caution": "Some of these results are doubtful; see the notes after them.", "values": {"lines_allowed_by_symmetry": 19, "strongest_line_cm-1": null, "strongest_line_percent_of_area": null, "strongest_line_efficiency_1e-9_per_cm_per_sr": null, "total_efficiency_1e-9_per_cm_per_sr": null, "lines": [{"frequency_cm-1": 66, "symmetry": "E2g", "kinetic_energy_and_motion": "Ba 81%"}, {"frequency_cm-1": 82, "symmetry": "E1g", "kinetic_energy_and_motion": "O 45%, Ba 41%; turns Ru₂O₉ groups"}, {"frequency_cm-1": 86, "symmetry": "A1g", "kinetic_energy_and_motion": "Ba 99%"}, {"frequency_cm-1": 106, "symmetry": "E2g", "kinetic_energy_and_motion": "Ba 99%"}, {"frequency_cm-1": 109, "symmetry": "E1g", "kinetic_energy_and_motion": "Ba 59%, O 35%"}, {"frequency_cm-1": 134, "symmetry": "E2g", "kinetic_energy_and_motion": "O 57%, Ru 25%, Ba 18%; shifts Ru₂O₉ groups"}, {"frequency_cm-1": 174, "symmetry": "E2g", "kinetic_energy_and_motion": "O 75%, Ru 23%; bends Ru₂O₉ groups"}, {"frequency_cm-1": 258, "symmetry": "E1g", "kinetic_energy_and_motion": "Ru 67%, O 33%; bends Ru₂O₉ groups"}, {"frequency_cm-1": 290, "symmetry": "A1g", "kinetic_energy_and_motion": "Ru 57%, O 43%; bends Ru₂O₉ groups"}, {"frequency_cm-1": 325, "symmetry": "E2g", "kinetic_energy_and_motion": "O 87%; bends Ru₂O₉ groups"}, {"frequency_cm-1": 332, "symmetry": "E1g", "kinetic_energy_and_motion": "O 92%; bends Ru₂O₉ groups"}, {"frequency_cm-1": 353, "symmetry": "E2g", "kinetic_energy_and_motion": "O 92%; bends Ru₂O₉ groups"}, {"frequency_cm-1": 401, "symmetry": "A1g", "kinetic_energy_and_motion": "O 66%, Ru 33%; bends Ru₂O₉ groups"}, {"frequency_cm-1": 402, "symmetry": "E1g", "kinetic_energy_and_motion": "O 100%; stretches Ru–O antisymmetrically"}, {"frequency_cm-1": 526, "symmetry": "E2g", "kinetic_energy_and_motion": "O 84%, Ru 16%; stretches Ru–O"}, {"frequency_cm-1": 595, "symmetry": "E1g", "kinetic_energy_and_motion": "O 96%; stretches Ru–O antisymmetrically"}, {"frequency_cm-1": 601, "symmetry": "A1g", "kinetic_energy_and_motion": "O 94%; stretches Ru–O symmetrically"}, {"frequency_cm-1": 613, "symmetry": "E2g", "kinetic_energy_and_motion": "O 96%; stretches Ru–O antisymmetrically"}, {"frequency_cm-1": 785, "symmetry": "A1g", "kinetic_energy_and_motion": "O 95%; stretches Ru–O symmetrically"}], "optical_modes_by_where_symmetry_allows_them": {"Raman": "5A1g + 6E1g + 8E2g", "infrared": "6A2u + 8E1u", "neither Raman nor infrared": "A1u + 2A2g + 6B1g + 2B1u + B2g + 6B2u + 7E2u"}}, "structure": {"cell": {"a": 5.881, "c": 14.334}, "sites": [["Ba", "2b", 0, 0, 0.25], ["Ba", "4f", "1/3", "2/3", 0.0959], ["Lu", "2a", 0, 0, 0], ["Ru", "4f", "1/3", "2/3", 0.6608], ["O", "6h", 0.5111, 0.0222, 0.25], ["O", "12k", 0.1742, 0.3484, 0.587]], "relaxed_in": "r²SCAN", "starting_structure": "a calculated one from the Materials Project"}, "ground_state": {"method": "r²SCAN", "program": "dft", "energy_above_hull_meV_per_atom": 0, "magnetic_order": "antiferromagnetic"}, "notes_on_the_results": {"notes": ["Those differ slightly, which adds to the error of any difference between the runs, and can by itself fail a check.", "The lines' areas aren't calculated. The DFT code gives a magnet's only in a GGA, and in PBEsol without a U this one has no gap, or almost none.", "A separate calculation of its harmonic spectrum, by frozen waves, found no imaginary mode at its own wavevectors.", "The remaining notes are on the crystal's structure and ground state.", "Without a U, the gap in r²SCAN of a compound with moments on an open d shell can be several times too narrow.", "The ground state leaves out spin–orbit coupling, which is strong on Ru, and can change or remove the moments, and with them the order and any gap."]}, "run_times": {"this_property": ["r²SCAN finite-difference Γ-point phonons with their ground state (30 atoms, 147 k-points, spin-polarised): 26 min on 16 vCPUs (AMD EPYC).", "r²SCAN finite-difference Γ-point phonons with their ground state (30 atoms, 500 k-points, spin-polarised): 2.8 h on 16 vCPUs (Intel Xeon).", "PBEsol single point (30 atoms, 32 k-points, spin-polarised): 28 s on 4 vCPUs (Intel Xeon).", "Together these used 52 vCPU-hours."]}}